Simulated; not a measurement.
{"formula": "Ba3CaMg8", "space_group": "R3m", "property": "Bader charges", "method": {"name": "r²SCAN, with Bader's analysis of the density", "program": "our DFT code", "known_error": "In our tests on over 100 crystals, our DFT code's and VASP's mean charges of an element differed by 0.01 e in the median, and by about 0.3 e at most, in perchlorates, where our DFT code's match a calculation with all the electrons."}, "notes": ["Sites are numbered by element in the order of the structure's list, and are given only where an element's atoms differ by 0.05 e or more.", "A Bader charge is not an oxidation state: in a salt it's usually smaller, and in an alloy it also counts how the atoms share the space.", "Our own script averages the atoms' charges, and gives any maximum of the density on a bond between two like atoms of a non-metal or metalloid to those atoms.", "Electrons between the atoms, as in an electride, count as an atom's unless the density has a maximum there."], "structure": {"cell": {"a": 6.519, "c": 31.957}, "sites": [["Ba", "3a", 0, 0, 0], ["Ba", "3a", 0, 0, 0.1255], ["Ba", "3a", 0, 0, 0.5013], ["Ca", "3a", 0, 0, 0.6256], ["Mg", "3a", 0, 0, 0.3122], ["Mg", "3a", 0, 0, 0.8139], ["Mg", "9b", 0.1656, 0.8344, 0.8981], ["Mg", "9b", 0.1691, 0.8309, 0.3944]], "relaxed_in": "r²SCAN", "starting_structure": "a calculated one from the Alexandria database"}, "values": {"mean_charges_e": {"Ba": 0.91, "Ca": 1.25, "Mg": -0.5}, "charges_of_unlike_sites_e": {"Mg1": -0.59, "Mg2": -0.44, "Mg3": -0.5, "Mg4": -0.49}, "mean_basin_volumes_Å3": {"Ba": 33.6, "Ca": 19.7, "Mg": 33.9}}, "ground_state": {"method": "r²SCAN", "program": "our DFT code", "energy_above_hull_meV_per_atom": 19, "magnetic_order": "none"}, "run_times": {"this_property": ["Our DFT code, r²SCAN single point with Bader charges (12 atoms, 256 k-points): 44 s on 4 vCPUs (AMD EPYC)."]}}